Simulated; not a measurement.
{"material": "amorphous SiO₂/largely crystalline HfO₂ with an oxide layer of 75% Sn and 25% Nd", "family": "dipole layers between amorphous silica and largely crystalline hafnia", "design": {"dopant": "Sn", "codopant": "Nd", "share": 25}, "added_cations_1e14_per_cm2": {"Nd": 1.81, "Sn": 5.44}, "method": "Learned potentials made this structure. NEP89 quenched the two films, and PET-MAD relaxed them, and then, with every mass set to 25 u, melted the middle of the stack at 5000 K, held it at 3200 K for 4.5 ps, cooled it to 1400 K in 9 ps and then to 100 K, and relaxed it. r²SCAN in our DFT code at 500 eV (PAW, Γ point, dipole correction) then relaxed it for up to 12 steps, towards 0.12 eV/Å. Atoms tagged 0 stayed where the potentials put them, and those tagged 2 moved as one body. The undoped stacks' and crystalline oxides' values were calculated beforehand in our DFT code, with the same PAW files. A threshold shift is the vacuum step of a blank, which is the same stack with a layer of HfO₂, less this stack's. The learned potential is poor for open 4f shells, so it melted La in place of Nd, and only the DFT relaxation tells the two apart. There Nd is trivalent, with its 4f electrons held in the core, so their levels are left out of the gap.", "check_against_measurements": "This method missed its check: for six elements, differences between mean shifts were 0.32 V off, where 0.25 was allowed and predicting no change gives 0.44. That supports a large change's direction, and not its size. The other quantities are unchecked. No measured shift was compared for Nd. No measured shift was compared for Sn.", "limits": "There is no silicon channel, gate metal or fixed charge, and the layer was put at the interface by hand. The potentials have no explicit long-range electrostatics. PET-MAD's energies favour large dipoles more than r²SCAN's do, so it probably exaggerates differences between layers. The slab's free faces can set its gap. The melt's height is fixed by an assumed volume for each oxide, which the added thickness mostly repeats.", "note": "This is one small glass. Its step scatters from glass to glass by 0.6 to 1.2 V, depending on the layer, so only the mean of many is a prediction. A state's shares are as our DFT code divides it among the atoms, and another division would give other shares.", "caution": "Some of these results are doubtful; see the notes after them.", "zero_of_the_shifts": "The blank only adds HfO₂ to HfO₂, which should shift nothing, yet its vacuum step lies 0.26 ± 0.05 V from that of the stack with no layer, for an unknown cause. So the zero of these shifts is unsure by about that much, and those from the blank were mostly more negative than the measured ones. This layer's mean shift is negative from the blank and positive from the stack with no layer, so the calculation doesn't show which way it moves a threshold.", "threshold_shift_of_all_cells_V": {"mean": -0.174, "standard_error": 0.07, "cells": 122, "mean_from_the_stack_with_no_layer": 0.072}, "r2SCAN": {"vacuum_step_hafnia_less_silica_eV": -0.815, "slab_gap_eV": 2.247, "highest_filled_state_shares": {"O": 0.94, "Si": 0.0, "Hf": 0.05, "Sn": 0.0, "Nd": 0.0}, "lowest_empty_state_shares": {"O": 0.6, "Si": 0.04, "Hf": 0.02, "Sn": 0.32, "Nd": 0.01}, "threshold_shift_V": -1.043, "largest_force_left_eV_per_angstrom": 0.116, "dopants": {"Nd": {"effective_coordination_number": 6.1, "oxygen_bond_angstrom": 2.436, "share_of_its_oxygens_on_Si": 0.31, "share_of_its_oxygens_on_Hf": 0.69}, "Sn": {"effective_coordination_number": 4.65, "oxygen_bond_angstrom": 2.002, "share_of_its_oxygens_on_Si": 0.48, "share_of_its_oxygens_on_Hf": 0.48}}, "Si_O_Si_bridges": 41, "oxygens_on_one_Si": 15, "O_O_bonds": 0}, "structure_from_the_learned_potentials": {"cell_angstrom": [10.5, 10.5, 29.0], "elements": "O O Si O Si O O O O O Si Si O O O O O O O Si O O Si O O O O O Si O O O O Si O Si O Si O O Si O O O Si O O O Si O Si Si Si Si Si O O O O O O O O O Si Si Si Si O Si O Si Hf O O O Hf Hf O O O O O O Hf Hf O O O O O O O O O O O O O O O Hf Hf O O Hf Hf O O Hf Hf O O O Hf O O Hf Hf Hf O Hf O O O O O Hf O O Hf Hf O Hf O O O O Hf Hf O O Hf Hf O Sn O Sn O Sn O O O Sn Nd O O O O O Sn O Nd O O O Sn", "tags": "00010011011110000011101100110101000001010110010010111111110011111000000011221221212122212111122122222211211112222122112211212112221121111212111211111111111111111111111", "positions_angstrom": [[3.497, 2.172, 6.107], [4.709, 10.22, 8.434], [0.591, 2.062, 8.469], [7.346, 2.516, 8.991], [2.102, 1.363, 6.117], [1.678, 7.81, 5.009], [9.935, 6.389, 10.345], [3.184, 3.303, 10.631], [9.574, 1.588, 8.125], [8.636, 0.778, 10.48], [7.0, 3.977, 9.528], [7.027, 8.595, 18.338], [3.795, 5.729, 10.162], [1.025, 2.388, 5.452], [9.637, 4.157, 6.2], [4.038, 8.484, 5.661], [7.383, 0.137, 8.076], [5.687, 0.768, 6.267], [5.245, 7.869, 10.307], [4.27, 4.449, 10.981], [6.68, 2.284, 19.111], [10.448, 8.305, 8.742], [4.665, 0.971, 9.424], [5.769, 3.987, 10.584], [1.365, 6.654, 7.39], [8.922, 6.267, 7.82], [7.884, 7.889, 9.755], [2.42, 7.875, 9.652], [2.509, 8.99, 5.767], [7.185, 0.819, 12.85], [2.26, 10.498, 5.242], [3.226, 0.798, 10.154], [4.19, 7.248, 8.038], [8.236, 1.189, 8.944], [9.948, 6.637, 5.474], [6.011, 10.142, 7.408], [7.526, 5.428, 5.78], [3.931, 7.232, 9.609], [5.747, 3.474, 6.182], [6.777, 9.161, 11.935], [4.978, 2.168, 6.721], [8.614, 8.22, 18.664], [8.369, 4.374, 10.315], [4.911, 2.234, 8.365], [9.001, 5.64, 6.329], [7.002, 6.485, 11.826], [5.216, 6.1, 6.142], [1.629, 1.094, 7.666], [9.61, 5.027, 11.125], [0.963, 3.523, 7.829], [6.735, 7.826, 10.962], [9.25, 7.229, 9.12], [5.675, 0.081, 12.133], [2.343, 1.962, 10.775], [4.792, 4.816, 14.032], [4.134, 4.703, 12.564], [5.998, 7.939, 19.328], [9.395, 10.024, 12.754], [6.573, 4.87, 8.235], [2.074, 9.091, 7.32], [0.521, 4.199, 11.28], [5.743, 0.743, 10.605], [9.294, 5.083, 12.745], [4.821, 1.311, 12.982], [8.678, 0.842, 12.096], [6.244, 4.941, 6.628], [4.938, 7.596, 6.67], [1.471, 7.997, 8.315], [6.199, 8.6, 6.942], [1.042, 6.544, 5.791], [1.518, 5.007, 5.507], [0.704, 3.779, 6.226], [9.798, 9.415, 19.891], [4.526, 0.003, 20.275], [6.302, 6.708, 22.176], [9.802, 4.185, 21.986], [1.509, 7.058, 18.487], [8.052, 5.593, 22.468], [8.048, 9.472, 23.922], [8.308, 0.274, 20.242], [6.302, 4.184, 21.984], [7.064, 7.707, 16.916], [2.802, 6.708, 22.177], [4.329, 7.706, 16.815], [4.551, 5.594, 22.468], [1.05, 0.345, 22.454], [8.055, 7.033, 23.988], [8.061, 4.95, 20.291], [9.801, 1.465, 22.168], [1.954, 1.663, 12.366], [7.435, 7.527, 14.356], [4.672, 2.22, 17.062], [2.883, 5.563, 18.218], [4.549, 9.473, 23.925], [4.552, 7.032, 23.991], [9.825, 5.464, 18.0], [6.299, 9.436, 21.972], [4.55, 4.219, 23.937], [9.802, 6.711, 22.166], [4.55, 1.777, 23.982], [9.802, 9.439, 21.97], [6.302, 8.183, 23.558], [2.707, 4.168, 19.742], [8.023, 1.904, 16.39], [2.802, 9.434, 21.971], [9.922, 4.329, 19.818], [0.762, 9.656, 16.232], [1.067, 5.506, 20.188], [6.047, 5.169, 18.176], [1.051, 5.593, 22.467], [9.802, 8.181, 23.553], [1.052, 4.219, 23.939], [1.051, 1.777, 23.984], [6.254, 9.774, 14.903], [2.802, 8.182, 23.559], [2.801, 1.46, 22.166], [1.094, 3.36, 14.755], [4.706, 6.63, 18.502], [9.802, 2.927, 23.566], [6.301, 2.926, 23.564], [4.362, 9.504, 12.474], [2.729, 9.581, 19.806], [8.05, 4.219, 23.94], [4.342, 2.987, 19.874], [2.8, 4.184, 21.983], [3.245, 7.73, 19.457], [1.966, 3.232, 17.843], [4.55, 0.344, 22.452], [1.047, 7.032, 23.988], [6.301, 1.46, 22.17], [0.987, 1.542, 18.648], [2.781, 2.565, 16.119], [8.051, 1.777, 23.986], [6.178, 4.168, 19.835], [9.315, 9.064, 15.64], [0.726, 8.06, 19.993], [9.56, 2.715, 18.545], [1.05, 9.472, 23.924], [9.055, 6.96, 16.78], [8.051, 0.347, 22.453], [2.867, 0.811, 18.596], [4.538, 5.422, 20.331], [8.13, 1.134, 18.319], [2.801, 2.926, 23.562], [0.977, 0.176, 20.291], [7.633, 5.716, 13.585], [1.836, 9.114, 17.868], [5.65, 7.908, 15.44], [1.049, 2.956, 20.137], [4.824, 1.361, 18.849], [6.717, 10.163, 17.982], [1.03, 1.247, 16.495], [9.957, 0.071, 18.145], [0.55, 3.116, 12.912], [5.921, 1.834, 15.071], [3.562, 0.977, 15.227], [8.669, 5.484, 15.437], [0.904, 1.951, 10.042], [6.363, 4.22, 13.992], [3.997, 3.846, 15.041], [3.112, 0.153, 13.502], [1.691, 9.658, 14.491], [9.682, 3.51, 16.293], [5.012, 6.374, 14.358], [9.356, 2.161, 12.757], [0.464, 7.473, 16.707], [8.083, 9.392, 14.075]]}, "structure_after_r2SCAN": {"cell_angstrom": [10.5, 10.5, 29.0], "elements": "O O Si O Si O O O O O Si Si O O O O O O O Si O O Si O O O O O Si O O O O Si O Si O Si O O Si O O O Si O O O Si O Si Si Si Si Si O O O O O O O O O Si Si Si Si O Si O Si Hf O O O Hf Hf O O O O O O Hf Hf O O O O O O O O O O O O O O O Hf Hf O O Hf Hf O O Hf Hf O O O Hf O O Hf Hf Hf O Hf O O O O O Hf O O Hf Hf O Hf O O O O Hf Hf O O Hf Hf O Sn O Sn O Sn O O O Sn Nd O O O O O Sn O Nd O O O Sn", "tags": "00010011011110000011101100110101000001010110010010111111110011111000000011221221212122212111122122222211211112222122112211212112221121111212111211111111111111111111111", "positions_angstrom": [[3.497, 2.172, 6.107], [4.709, 10.22, 8.434], [0.591, 2.062, 8.469], [7.348, 2.518, 9.003], [2.102, 1.363, 6.117], [1.678, 7.81, 5.009], [9.833, 6.498, 10.37], [3.18, 3.378, 10.545], [9.574, 1.588, 8.125], [8.662, 0.769, 10.443], [6.997, 3.982, 9.527], [6.879, 9.124, 18.1], [3.838, 5.782, 10.088], [1.025, 2.388, 5.452], [9.637, 4.157, 6.2], [4.038, 8.484, 5.661], [7.383, 0.137, 8.076], [5.687, 0.768, 6.267], [5.197, 8.002, 10.308], [4.27, 4.508, 10.923], [6.53, 2.871, 18.957], [10.448, 8.305, 8.742], [4.641, 0.982, 9.416], [5.77, 4.009, 10.585], [1.365, 6.654, 7.39], [8.922, 6.267, 7.82], [7.834, 7.996, 9.671], [2.414, 7.917, 9.653], [2.509, 8.99, 5.767], [7.202, 0.988, 12.769], [2.26, 10.498, 5.242], [3.206, 0.846, 10.164], [4.19, 7.248, 8.038], [8.236, 1.189, 8.944], [9.948, 6.637, 5.474], [6.011, 10.142, 7.408], [7.526, 5.428, 5.78], [3.927, 7.298, 9.602], [5.747, 3.474, 6.182], [6.752, 9.301, 11.891], [4.978, 2.168, 6.721], [8.449, 8.727, 18.49], [8.358, 4.413, 10.289], [4.911, 2.234, 8.365], [9.001, 5.64, 6.329], [6.989, 6.621, 11.748], [5.216, 6.1, 6.142], [1.629, 1.094, 7.666], [9.549, 5.118, 11.118], [0.963, 3.523, 7.829], [6.712, 7.972, 10.905], [9.206, 7.285, 9.094], [5.67, 0.227, 12.14], [2.342, 2.048, 10.75], [4.738, 5.05, 13.932], [4.086, 4.85, 12.475], [5.811, 8.526, 19.086], [9.391, 10.15, 12.713], [6.573, 4.87, 8.235], [2.074, 9.091, 7.32], [0.493, 4.35, 11.236], [5.723, 0.799, 10.584], [9.204, 5.172, 12.725], [4.804, 1.491, 12.906], [8.715, 0.963, 12.034], [6.244, 4.941, 6.628], [4.938, 7.596, 6.67], [1.471, 7.997, 8.315], [6.199, 8.6, 6.942], [1.042, 6.544, 5.791], [1.518, 5.007, 5.507], [0.704, 3.779, 6.226], [9.607, 9.976, 19.714], [4.346, 0.571, 20.103], [6.102, 7.35, 21.979], [9.602, 4.827, 21.789], [1.352, 7.615, 18.377], [7.852, 6.235, 22.271], [7.848, 10.114, 23.725], [8.137, 0.858, 20.034], [6.102, 4.826, 21.787], [6.89, 8.163, 16.731], [2.602, 7.35, 21.98], [4.122, 8.154, 16.525], [4.352, 6.236, 22.271], [0.85, 0.987, 22.257], [7.855, 7.675, 23.791], [7.873, 5.552, 20.081], [9.601, 2.107, 21.971], [1.96, 1.844, 12.352], [7.329, 7.813, 14.227], [4.619, 2.664, 16.923], [2.696, 6.131, 18.043], [4.349, 10.115, 23.728], [4.352, 7.674, 23.794], [9.654, 5.943, 17.823], [6.099, 10.078, 21.775], [4.35, 4.861, 23.74], [9.602, 7.353, 21.969], [4.35, 2.419, 23.785], [9.602, 10.081, 21.773], [6.103, 8.825, 23.361], [2.531, 4.751, 19.567], [7.926, 2.453, 16.181], [2.602, 10.076, 21.774], [9.73, 4.892, 19.641], [0.578, 10.134, 16.12], [0.868, 6.108, 19.989], [5.833, 5.701, 17.955], [0.851, 6.235, 22.27], [9.602, 8.823, 23.356], [0.852, 4.861, 23.742], [0.851, 2.419, 23.788], [6.161, 10.128, 14.749], [2.602, 8.824, 23.362], [2.601, 2.102, 21.969], [1.036, 3.74, 14.655], [4.533, 7.186, 18.282], [9.602, 3.569, 23.369], [6.101, 3.568, 23.367], [4.38, 9.641, 12.602], [2.542, 10.157, 19.629], [7.85, 4.861, 23.743], [4.163, 3.576, 19.691], [2.6, 4.826, 21.786], [3.104, 8.323, 19.244], [1.81, 3.776, 17.648], [4.35, 0.986, 22.255], [0.847, 7.674, 23.791], [6.101, 2.102, 21.973], [0.801, 2.104, 18.494], [2.693, 2.897, 16.046], [7.851, 2.419, 23.789], [6.005, 4.761, 19.65], [9.141, 9.469, 15.568], [0.613, 8.699, 19.869], [9.402, 3.255, 18.376], [0.85, 10.114, 23.727], [8.9, 7.436, 16.636], [7.851, 0.989, 22.256], [2.708, 1.398, 18.397], [4.359, 6.023, 20.121], [7.96, 1.707, 18.124], [2.601, 3.568, 23.365], [0.782, 0.777, 20.099], [7.571, 5.949, 13.537], [1.671, 9.685, 17.714], [5.496, 8.264, 15.2], [0.877, 3.546, 19.958], [4.681, 1.928, 18.734], [6.631, 10.691, 17.715], [0.877, 1.722, 16.347], [9.773, 0.605, 17.961], [0.544, 3.284, 12.858], [5.825, 2.149, 14.99], [3.518, 1.288, 15.184], [8.599, 5.878, 15.328], [0.895, 2.007, 10.042], [6.299, 4.438, 13.921], [3.915, 4.109, 14.926], [3.103, 0.373, 13.513], [1.56, 10.03, 14.405], [9.654, 3.995, 16.162], [4.968, 6.609, 14.228], [9.393, 2.296, 12.63], [0.306, 7.974, 16.615], [7.972, 9.67, 13.971]]}, "notes_on_the_results": {"known_limit": "Where our DFT code holds a lanthanide's 4f shell in the core, it uses pslibrary's PAW files with an added f projector. That projector was set by agreement with VASP, so a repeat in VASP isn't wholly independent. "}, "run_times": ["melt and quench of 2 cells with the learned potential PET-MAD, 64 runs (167 atoms): 2,183 to 5,127 s each on 4 vCPUs (AMD EPYC, Intel Xeon).", "r²SCAN relaxation in our DFT code, 128 runs (167 atoms): 126 to 1,354 s each on 16 vCPUs (AMD EPYC, Intel Xeon).", "HSE06 single point in our DFT code, 3 runs (167 atoms): 932 to 1,155 s each on 16 vCPUs (Intel Xeon)."]}